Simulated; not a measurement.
{"formula": "CuInI2Br2", "space_group": "P1", "property": "refractive index and optical absorption", "method": {"name": "r²SCAN+rVV10 by independent particles, moved to HSE06's gap, without excitons, local fields, phonons or spin–orbit coupling", "program": "dft", "known_error": "In our tests on 54 crystals with direct gaps over 1.2 eV, it missed the refractive index measured below the gap by 3% on average, while Abbe numbers were about a quarter too high, and absorption near the edge was often only half the measured."}, "notes": ["If p, d or f levels of I form a band edge, spin–orbit coupling mixes them, which can brighten a weak or forbidden transition, though not one that parity forbids, and can shrink the spread between polarisations.", "The onsets share the error of HSE06's gap. In our tests on 80 compounds of Cu or Ag, HSE06 missed the measured gap by 0.35 eV on average, and was usually too narrow.", "The remaining notes are on the crystal's structure and ground state.", "r²SCAN binds monovalent Cu in halides too weakly against divalent Cu and the metal, by 0.3 to 0.5 eV for each Cu atom in our tests against measurement. So it makes the real CuCl, CuBr and CuI unstable, and halides with less Cu too stable.", "r²SCAN+rVV10 puts Cu's and Ag's filled d levels too high, so such a compound's gap is typically 1 to 2 eV too narrow, and can close."], "caution": "Some of these results are doubtful; see the notes after them.", "values": {"refractive_index_at_long_wavelengths": 2.1, "electronic_permittivity": 4.41, "refractive_index_at_589_nm": 2.23, "refractive_index_at_589_nm_by_polarisation": {"at 22° from a": 2.18, "at 5° from b": 2.21, "at 54° from c": 2.3}, "birefringence_at_long_wavelengths": 0.086, "birefringence_at_589_nm": 0.119, "abbe_number": null, "onset_of_direct_absorption_at_1_per_μm_eV": 2.55, "onset_above_band_gap_eV": 0.07, "onset_of_direct_absorption_at_10_per_μm_eV": 3.07, "direct_absorption_at_589_nm_per_μm": 0, "efficiency_of_an_ideal_solar_cell_0.5_μm_thick_by_direct_absorption_percent": 11.4}, "structure": {"cell": {"a": 5.871, "b": 5.887, "c": 7.056, "alpha": 113.58, "beta": 113.08, "gamma": 90.26}, "sites": [["Cu", "1a", 0, 0, 0], ["In", "1a", 0.7554, 0.2379, 0.4997], ["I", "1a", 0.1553, 0.6346, 0.7613], ["I", "1a", 0.363, 0.3848, 0.2356], ["Br", "1a", 0.6305, 0.1104, 0.7576], ["Br", "1a", 0.877, 0.8633, 0.2388]], "relaxed_in": "r²SCAN+rVV10", "starting_structure": "a calculated one from the Open Quantum Materials Database"}, "ground_state": {"method": "r²SCAN+rVV10", "program": "dft", "energy_above_hull_meV_per_atom": 43, "magnetic_order": "none"}, "notes_on_the_results": {"notes": ["Every transition is moved up by 0.97 eV, which makes the least direct gap 2.48 eV, as in HSE06. That is also its band gap.", "The transition across r²SCAN+rVV10's least direct gap, at Γ, is weak: its Kane energy 2|p|²/m is 0.67 eV, as a mean over polarisations. The first transition at that point whose mean Kane energy is 1 eV or more lies 0.10 eV higher.", "Some polarisation reaches 1 per μm at 2.50 eV, and at 2.62 eV all of them do, a spread of 0.12 eV. The first polarisation lies at 4° from c and the last at 49° from a, 85° apart.", "Up to 9 eV, the mean ε₂, smoothed by 0.1 eV, has peaks of 2.5 at 3.3 eV, 4.5 at 5.5 eV and 7.0 at 8.3 eV.", "The mean index rises by 0.1983 from 656 to 486 nm, for an Abbe number of 6.2, which doesn't count, since the crystal absorbs at or near those wavelengths.", "Sunlight (AM1.5G) offers 6.4 mA/cm² above the band gap of 2.48 eV, of which a film 500 nm thick on a mirror, with no reflection at its front, absorbs 5.7. With only the radiative loss of a perfect absorber with that gap, a film's efficiency would be 11.4%.", "Spin–orbit coupling, which is left out, narrows the least direct gap by 0.14 eV, and may move the onsets by as much."]}, "run_times": {"this_property": ["HSE06 single point (6 atoms, 4×4×4 k-mesh): 19 s on 16 vCPUs (Intel Xeon).", "r²SCAN+rVV10 single point with independent-particle optics (6 atoms, 96 k-points, 48-point k-mesh for the optics, 76 bands, k·p interpolation between the k-points): 2.0 min on 4 vCPUs (Intel Xeon).", "r²SCAN+rVV10 single point with independent-particle optics (6 atoms, 96 k-points, 1 k-point for the optics, 13 empty bands): 59 s on 4 vCPUs (Intel Xeon).", "Together these used 17 vCPU-minutes."]}}